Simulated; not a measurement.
{"formula": "GdInI6", "space_group": "C2", "property": "magnetic ground state among collinear orders", "method": {"name": "r²SCAN+rVV10", "program": "dft", "known_error": "On compounds whose moments are Gd's in our tests, it told rightly whether a magnet has a net moment or is an antiferromagnet in 74 of 88, and gave a net moment to 14 of the 68 antiferromagnets. Its competing phases and elements may have used any of our builds. Put on one zero, their energies agreed within 0.13 meV per atom in nine of ten, but about one magnetic run in fifty ended in another state."}, "notes": ["The moments are spins alone, and a site's is that within a sphere whose radius is about 0.4 of its atom's shortest bond.", "The values with spin–orbit coupling rest on a further run, with no atom moved and the spins started along c. All the others leave it out.", "The gap of a halide in r²SCAN+rVV10 is typically 25 to 35% too narrow, by our tests.", "With spin–orbit coupling a gap in r²SCAN+rVV10 is usually too narrow, so it needn't be nearer the real one than the gap without."], "caution": "Some of these results are doubtful; see the notes after them.", "values": {"magnetic_order": "ferromagnetic", "kind_of_order_is_decided_in_this_method": false, "net_moment_μB_per_formula_unit": 7.0, "magnetisation_T": 0.25, "site_moments_μB": {"Gd": 7.01}, "with_spin_orbit": {"sizes_of_spin_moments_μB": {"Gd": 6.98}, "net_spin_moment_μB_per_formula_unit": 6.98}, "without_it_on_the_same_k_points": {"sizes_of_spin_moments_μB": {"Gd": 7.01}, "net_spin_moment_μB_per_formula_unit": 7.0}, "list_of_orders": [{"order": "spins opposed in none of the Gd–Gd pairs at 7.35 Å and 2/3 at 7.41 Å", "energy_meV_per_magnetic_atom": -0.1}, {"order": "spins opposed in all of the Gd–Gd pairs at 7.35 Å and 2/3 at 7.41 Å", "energy_meV_per_magnetic_atom": -0.1}, {"order": "spins opposed in all of the Gd–Gd pairs at 7.35 Å and none at 7.41 Å", "energy_meV_per_magnetic_atom": -0.1}, {"order": "parallel spins", "energy_meV_per_magnetic_atom": 0}]}, "structure": {"cell": {"a": 7.409, "b": 12.842, "c": 7.354, "beta": 109.27}, "sites": [["Gd", "2a", 0, 0, 0], ["In", "2a", 0, 0.6673, 0], ["I", "4c", 0.2396, 0.8282, 0.2528], ["I", "4c", 0.2396, 0.6671, 0.7536], ["I", "4c", 0.2433, 0.5077, 0.2501]], "relaxed_in": "r²SCAN+rVV10", "starting_structure": "a calculated one from the Open Quantum Materials Database"}, "ground_state": {"method": "r²SCAN+rVV10", "program": "dft", "energy_above_hull_meV_per_atom": 16}, "notes_on_the_results": {"notes": ["By their coarse meshes of k-points, the list's energies can be several meV off.", "The magnetic order is undecided, since the lowest states are too close to rank with confidence. One of them has opposed spins and no net moment, and the values are for another. The spins lie 7.4 Å or more apart and hardly couple, so they would be paramagnetic at all but the lowest temperatures.", "This is the lowest state found from six collinear starts. The list's distances and energies, per Gd, are from rougher runs with fewer k-points, on the structure relaxed from parallel spins. With the full k-points, and relaxed only where that promised a gain, the best other state lies within 0.1 meV per Gd of it. The gap depends on the order: in r²SCAN+rVV10 and on the same k-points, another state, with opposed spins and no net moment, has a gap that is 0.06 eV wider."]}}